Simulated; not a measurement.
{"formula": "BaGa2TiO6", "space_group": "C2/c", "property": "band gap", "method": {"name": "HSE06, without phonons or spin–orbit coupling, but for the values that name the coupling", "program": "dft"}, "notes": ["Coordinates of k are in the reciprocal axes of the conventional cell."], "values": {"band_gap_eV": 4.78, "gap_type": "indirect", "valence_top_at": "zone-boundary point k = (1, 0, 0)", "conduction_bottom_at": "Γ", "least_direct_gap_eV": 4.9, "least_direct_gap_at": "Γ", "band_gap_with_spin_orbit_eV": 4.78}, "structure": {"cell": {"a": 11.454, "b": 9.607, "c": 6.612, "beta": 120.86}, "sites": [["Ba", "4e", 0, 0.1937, 0.25], ["Ga", "8f", 0.2049, 0.4463, 0.1604], ["Ti", "4e", 0, 0.8104, 0.25], ["O", "8f", 0.106, 0.2878, 0.0109], ["O", "8f", 0.1075, 0.0823, 0.6868], ["O", "8f", 0.1755, 0.4382, 0.4147]], "relaxed_in": "r²SCAN", "starting_structure": "a calculated one from the Alexandria database"}, "ground_state": {"method": "r²SCAN", "program": "dft", "energy_above_hull_meV_per_atom": 132, "band_gap_eV": 3.63, "magnetic_order": "none"}, "notes_on_the_results": {"notes": ["Spin–orbit coupling doesn't change the gap in r²SCAN on this structure, and so is taken not to change HSE06's."], "on_the_method": {"known_error": "In our tests on 35 oxides of early transition metals to which it gave over 4 eV, HSE06's gap was always wider than the measured one, mostly an edge of absorption, by 1.0 eV on average."}}, "run_times": {"this_property": ["HSE06 single point with band energies (20 atoms, 18 k-points, bands at 4 k-points): 17 s on 16 vCPUs (AMD EPYC).", "r²SCAN+SOC single point with band energies (20 atoms, 32 k-points, with a search for the band edges over many further k-points): 18 s on 16 vCPUs (AMD EPYC).", "Together these used 9.3 vCPU-minutes.", "Of these, the runs added for a study of the band edges with spin–orbit coupling (methods run: r²SCAN+SOC) used 4.8 vCPU-minutes.", "A calculation may also rest on runs that weren't added for it."]}}